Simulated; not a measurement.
{"formula": "PdCu2Zn6", "space_group": "P-62m", "property": "relaxed structure and formation energy", "method": {"name": "r²SCAN", "program": "dft", "known_error": "On alloys and other crystals with few anions or none in our tests, it missed measured formation enthalpies by 0.05 eV per atom and volumes by 1.5% on average. Its competing phases and elements may have used any of our builds. Put on one zero, their energies agreed within 0.13 meV per atom in nine of ten, but about one magnetic run in fifty ended in another state."}, "notes": ["A learned potential took the relaxation's first steps, and DFT finished it. No distortion of lower symmetry was looked for, except any that an order of spins or orbitals brings, so the crystal may be unstable against one.", "The hull is built from a list of measured and predicted phases of these elements, in the same method. Most of those were relaxed by a learned potential and then loosely by DFT, which in a few left the potential's cell as it was.", "In our tests the cohesive energies of 22 transition metals missed by 0.4 eV per atom on average, and a compound carries its elements' errors in proportion.", "The states at the Fermi level are averaged over about 0.1 eV.", "A label such as Zn1 counts that element's sites, in the structure's order.", "The formation energy is relative to fcc Pd (ferromagnetic in r²SCAN, unlike the real metal; the moments lower that metal by about 10 meV per Pd atom), fcc Cu and hcp Zn.", "Our list of phases has no other structure of this formula, so none was compared."], "values": {"formation_energy_eV_per_atom": -0.154, "energy_above_hull_meV_per_atom": 82, "cohesive_energy_eV_per_atom": 2.46, "band_gap_eV": 0.0, "states_at_fermi_level_per_eV_per_atom": 0.29, "unenhanced_sommerfeld_coefficient_mJ_per_K2_per_mol_of_atoms": 0.69, "density_g_per_cm3": 8.57, "volume_Å3_per_atom": 13.46, "magnetic_order": "none", "dimensions_of_bonding": 3, "is_polar": false, "nearest_neighbours_Å": {"Cu–Zn": 2.51, "Pd–Zn": 2.61}, "neighbours": {"Pd": "9 Zn (6 at 2.61 and 3 at 2.66 Å) and 2 Pd at 2.66 Å", "Cu": "9 Zn (3 at 2.51 and 6 at 2.66 Å) and 2 Cu at 2.66 Å", "Zn1": "1 Pd at 2.66 Å, 8 Zn (2 at 2.66, 2 at 2.70 and 4 at 2.81 Å) and 4 Cu at 2.66 Å", "Zn2": "2 Cu at 2.51 Å, 2 Pd at 2.61 Å and 8 Zn (2 at 2.66, 2 at 2.70 and 4 at 2.81 Å) [anticuboctahedron]"}, "lowest_mixture_of_other_formulas": [{"formula": "Cu5Zn8", "space_group": "I-43m", "share_of_atoms": 0.578, "formation_energy_eV_per_atom": -0.126, "structure_is_from": "the Materials Project"}, {"formula": "PdZn3", "space_group": "I4/mmm", "share_of_atoms": 0.4, "formation_energy_eV_per_atom": -0.376, "structure_is_from": "the Materials Project"}, {"formula": "PdZn", "space_group": "P4/mmm", "share_of_atoms": 0.022, "formation_energy_eV_per_atom": -0.596, "structure_is_from": "the Materials Project"}], "energy_above_that_mixture_meV_per_atom": 82}, "structure": {"cell": {"a": 7.252, "c": 2.661}, "sites": [["Pd", "1a", 0, 0, 0], ["Cu", "2d", "1/3", "2/3", 0.5], ["Zn", "3f", 0.3669, 0, 0], ["Zn", "3g", 0.6901, 0, 0.5]], "relaxed_in": "r²SCAN", "before_relaxation": {"source": "a calculated one from the Alexandria database", "space_group": "P-62m", "cell": {"a": 7.322, "c": 2.749}, "sites": [["Pd", "1a", 0, 0, 0], ["Cu", "2d", "1/3", "2/3", 0.5], ["Zn", "3f", 0.3695, 0, 0], ["Zn", "3g", 0.6925, 0, 0.5]]}}, "notes_on_the_results": {"notes": ["No lower state came from starting with parallel spins."]}, "run_times": {"relaxation_and_ground_state": ["The learned potential PET-MAD, first guess at the structure, which DFT may not use (9 atoms): 11 s on 4 vCPUs (Intel Xeon).", "r²SCAN single point, 5 runs (9 atoms): from 11 s (325 k-points, light settings) to 29 s (931 k-points) on 4 vCPUs (Intel Xeon), summing to 99 s.", "r²SCAN relaxation (9 atoms, 350 k-points, 5 steps): 27 s on 4 vCPUs (Intel Xeon).", "r²SCAN single point with band energies (9 atoms, 540 k-points, bands at 176 k-points): 15 s on 16 vCPUs (Intel Xeon).", "Together these used 13 vCPU-minutes."]}}